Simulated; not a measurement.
{"formula": "Ac3TaO7", "space_group": "Cmcm", "property": "band gap", "method": {"name": "HSE06, without phonons or spin–orbit coupling, but for the values that name the coupling", "program": "dft"}, "notes": ["HSE06's band edges were sought on its k-mesh, at points where the ground state's bands lie at or near their edges, and where its own levels pointed to a narrower gap. So a place that symmetry doesn't fix is usually taken from those bands, and is only rough.", "The change that spin–orbit coupling makes to the gap is from HSE06 made self-consistent with it.", "Coordinates of k are in the reciprocal axes of the conventional cell."], "caution": "The crystal's structure or ground state is in some doubt; see the notes after the results.", "structure": {"cell": {"a": 11.592, "b": 7.77, "c": 7.941}, "sites": [["Ac", "4a", 0, 0, 0], ["Ac", "8g", 0.2248, 0.3046, 0.25], ["Ta", "4b", 0, 0.5, 0], ["O", "4c", 0, 0.4411, 0.25], ["O", "8g", 0.1298, 0.0279, 0.25], ["O", "16h", 0.1212, 0.3203, 0.5334]], "relaxed_in": "r²SCAN", "starting_structure": "a calculated one from the Alexandria database"}, "values": {"band_gap_eV": 5.04, "gap_type": "indirect", "valence_top_at": "zone-boundary point k = (1, 0, 0)", "conduction_bottom_at": "zone-boundary point k = (0.5, 0.5, 0)", "least_direct_gap_eV": 5.12, "least_direct_gap_at": "near k = (0.71, 0, 0)", "band_gap_with_spin_orbit_eV": 4.88, "least_direct_gap_with_spin_orbit_eV": 4.95}, "ground_state": {"method": "r²SCAN", "program": "dft", "energy_above_hull_meV_per_atom": 0, "band_gap_eV": 4.02, "band_gap_with_spin_orbit_eV": 3.86, "magnetic_order": "none"}, "notes_on_the_results": {"notes": ["The remaining notes are on the crystal's structure and ground state.", "Learned potentials relaxed some other structures of this formula and put them higher, and DFT didn't calculate them, so one may still be lower."], "on_the_method": {"known_error": "In our tests on 35 oxides of early transition metals to which it gave over 4 eV, HSE06's gap was always wider than the measured one, mostly an edge of absorption, by 1.0 eV on average."}}, "run_times": {"this_property": ["HSE06 single point with band energies, 2 runs (22 atoms, 3×3×3 k-mesh): 36 s (bands at 3 k-points) and 39 s (bands at 6 k-points) on 32 vCPUs (Intel Xeon).", "HSE06+SOC single point with band energies (22 atoms, 3×3×3 k-mesh, bands at 3 k-points): 48 min on 32 vCPUs (Intel Xeon).", "Together these used 26 vCPU-hours."]}}